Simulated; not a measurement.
{"formula": "PdPuCl6", "space_group": "C2/m", "property": "electric field gradients and quadrupole couplings", "method": {"name": "r²SCAN+rVV10", "program": "dft", "known_error": "In our tests on 74 crystals, none a known magnet or with a U, 83 quadrupole couplings lay typically 10% from the measured ones, but small ones can be far off, and in four salts with nearly degenerate d orbitals Fe's Mössbauer splittings were mostly 1.6 to 3 times too large."}, "notes": ["The gradients are for atoms at rest. Vzz is the tensor's principal value of largest size. A coupling is the size of eQVzz/h, for the isotope's tabulated quadrupole moment Q (Stone, IAEA, INDC(NDS)-0833, 2021). A site's number counts its element's sites in the structure's order.", "Spin–orbit coupling is left out, which can move the gradients at and beside Pu. In our tests it moved some heavy elements' by next to nothing, and Bi's in Bi₂Se₃ by over half.", "The gradients are those of the magnetic state, whose order, uneven filling of the orbitals or slight distortion can give a site a gradient or an asymmetry that the structure's symmetry forbids. Where it makes a site's atoms differ, the largest is given. An NQR line leaves out the hyperfine field of that order, which would split it.", "The remaining notes are on the crystal's structure and ground state.", "A partly filled 5f shell has several states in r²SCAN, and a calculation can end in one that is up to 0.1 eV per atom above the lowest, with another gap and another ranking of the magnetic orders.", "r²SCAN puts the filled 5f levels of plutonium too high and the empty ones too low, so the real gap may be much wider than r²SCAN's, as it was by 1.5 to 2 eV in our tests of three dioxides.", "r²SCAN+rVV10 can choose the wrong magnetic order, or give one to a crystal that really has none."], "caution": "The crystal's structure or ground state is in some doubt; see the notes after the results.", "structure": {"cell": {"a": 6.635, "b": 10.45, "c": 6.66, "beta": 112.59}, "sites": [["Pd", "2a", 0, 0, 0], ["Pu", "2d", 0, 0.5, 0.5], ["Cl", "4i", 0.277, 0, 0.7313], ["Cl", "8j", 0.2117, 0.161, 0.2246]], "relaxed_in": "r²SCAN+rVV10", "starting_structure": "a calculated one from the Alexandria database"}, "values": {"sites": {"Pd": {"Vzz_1e21_V_per_m2": null}, "Pu": {"Vzz_1e21_V_per_m2": null}, "Cl1": {"Vzz_1e21_V_per_m2": 6.86, "asymmetry": 0.4, "Vzz_axis": "towards a neighbouring Pu", "isotope": "35Cl", "quadrupole_coupling_size_MHz": 13.5, "highest_NQR_line_MHz": 6.95}, "Cl2": {"Vzz_1e21_V_per_m2": 16.4, "asymmetry": 0.6, "Vzz_axis": "towards a neighbouring Pd", "isotope": "35Cl", "quadrupole_coupling_size_MHz": 32.5, "highest_NQR_line_MHz": 17.2}}}, "ground_state": {"method": "r²SCAN+rVV10", "program": "dft", "energy_above_hull_meV_per_atom": 55, "magnetic_order": "antiferromagnetic", "kind_of_order_is_decided_in_this_method": false}, "notes_on_the_results": {"notes": ["In 10²¹ V/m², Vzz comes out as −26.2 (asymmetry 0.03) at Pd. That isn't given as a value, since it's what is left of large parts that cancel, on which our codes have disagreed.", "In 10²¹ V/m², Vzz comes out as +36.1 (asymmetry 0.37) at Pu. That isn't given as a value, since the f shell may be partly filled, and this calculation can't be relied on for which of its orbitals are filled.", "By Löwdin's projections, Cl1's p orbital along the axis of Vzz holds 1.69 electrons, and the two across it 1.80 each on average; Cl2's p orbital along the axis of Vzz holds 1.60 electrons, and the two across it 1.84 each on average. These counts move charge from anions to cations, so they compare only between sites with like neighbours, and to about 0.03 electron. In our tests such counts followed large changes of a gradient, but not always those of about 10%.", "The remaining notes are on the crystal's structure and ground state.", "The ground state's moments on plutonium are the spins alone, without the orbital moments that spin–orbit coupling brings. The real moments on plutonium, and their order, may be quite different, or they may vanish.", "The magnetic order is undecided, since the lowest states are too close to rank with confidence.", "The gap depends on the order: in r²SCAN+rVV10 and on the same k-points, another state, with a net moment of 4.0 μB per formula unit, has a gap that is 0.18 eV narrower."]}, "run_times": {"this_property": ["r²SCAN+rVV10 single point with electric field gradients (16 atoms, 96 k-points, spin-polarised): 53 s on 16 vCPUs (Intel Xeon).", "r²SCAN+rVV10 single point (16 atoms, 96 k-points, spin-polarised): 81 s on 16 vCPUs (Intel Xeon).", "Together these used 36 vCPU-minutes."]}}